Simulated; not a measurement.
{"film": "amorphous In–Sn–Zn oxide (In:Sn:Zn = 1:1:1)", "defect": "an oxygen vacancy", "series": "Oxygen vacancies in amorphous In–Sn–Zn oxide (In:Sn:Zn = 1:1:1), from site to site", "method": "Plane-wave PAW DFT in our DFT code, at the one k-point (¼, ¼, ¼) and at the film's own fixed lattice. r²SCAN found the structures, with the middle of a smooth cutoff at 330 eV in the searches and then at 540 eV. HSE06, DD-PBE0 and HISS are single points at those structures, at 510 eV. DD-PBE0 has 1/ε∞ = 0.256 of exact exchange, by the film's calculated ε∞, and HISS is a double range-separated hybrid. An even number of electrons was relaxed without spin, and then tested for a lower magnetic state in r²SCAN, but in the hybrids only at saddles with a narrow gap. \"HSE06, relaxed\" is no single point, but has each structure converged again in HSE06. At each charge DFT relaxed starting structures about the site, and for a full shell that stayed there a learned potential proposed more. The lowest form at the site was taken, which needn't be the lowest in the cell. Where hops were searched, it then settled, step by step, into any lower minimum that it reaches with its electrons kept, either over less than 0.2 eV or, if that minimum is no hop away, by a way no higher than its lowest hop. Values are for the settled form unless they say otherwise. A vacancy lies at that O site of the perfect film which is left over when all O are matched to those by the least movement, so it can move while trapped electrons stay on some of the same metals. An ionised one often settles at another site, and its main level then includes that move. Annealing, which wasn't done, would let an ionised one find lower sites and the glass close up further about it, and so raise its levels. Where no other start held two electrons, some moved metals or an O by 1 to 3 Å to make room for them, and how fast such a form arises is unknown. A formation energy has the Fermi level at the conduction edge, counts O from ½O₂ and H from ½H₂ at rest, and has Kumagai and Oba's correction for a charge's images. A level (q/q′) is the Fermi level at which those charges tie. Levels are counted from the same method's conduction edge in the perfect cell, with its atoms at rest, so a negative one is in the gap and a positive one in the band. That edge is at Γ, from a 2×2×2 mesh. Electrons that spread over more than a quarter of the atoms are the band's, and give no value. Atoms' shares and charges, lengths and harmonic wavenumbers are r²SCAN's. A free energy adds the ideal gas and three modes for each atom that comes or goes, and no other change in the film's vibrations or edges. To see whether the glass itself had relaxed, each full shell's form was undone, with any missing O put back in the best of up to 25 holes. A form one hop away wasn't, and may include such a gain. It's the end of one of the lowest few hops, and others may end lower. A metal counts as bonded to O and to H within 2.65 and 2.45 Å for In, 2.6 and 2.35 Å for Sn and 2.5 and 2.25 Å for Zn. A bond to O is broken or made if it passes that by 0.15 Å on both sides. Coordinates are in Å from the O, the vacant site, the H or the middle of two H.", "film's_making": "The film is modelled by 6 cubic and periodic cells of 150 atoms, with no surface and no hydrogen of their own. They're fully oxidised (In at +3, Sn at +4, Zn at +2), so no cation dopes them, and they have no carriers. A learned potential cooled each from a melt, at 30 K/ps from 1,900 to 700 K, at no pressure. Its cations began mixed at random, and cells so small can't show whether they would separate. 1 more of this film's cells was dropped for beginning to crystallise. r²SCAN relaxed the cells to zero pressure, though a cube keeps a shear stress, mostly of 1 to 2 GPa, and aged them: it put a vacancy (neutral, and +2) or a proton at each O, or a hydride beside each metal atom, relaxed, undid that and relaxed again, and kept forms that were over 0.04 eV lower with no O–O or metal–metal bond. A wider search can still find lower ones. A sputtered or ALD film isn't made so, and its structure may differ.", "known_errors": "A random sample of defects was repeated, across some tens of amorphous oxides of In or Sn with various other cations. At the same structures, 34 r²SCAN levels differed in VASP by 0.03 eV, and 70 formation energies by 0.05 (root mean squares; 2 and 4% of the gap). From each method's conduction edge, 136 levels lay on average 0.53 eV higher in r²SCAN than in the RPA with G₀W₀'s edge, and 0.38 higher in HSE06 (20 and 14% of G₀W₀'s gap). DD-PBE0's and HISS's differed from the RPA's by 2 and 4% of it (root mean squares), though their gaps are 19 and 23% wider. None of those was a one-electron level, or that of a hydroxyl's own search. The following tests are of the same methods in amorphous In–Ga–Zn oxides, and not in this film. At 34 sites r²SCAN's search was repeated with twice the effort and another seed. Of their 60 forms, 49 kept their energy within 0.05 eV. Seven came out lower, by up to 0.4 eV (about 30% of r²SCAN's gap), and four higher, by up to 0.75. Forms in five compositions were relaxed again in cells eight times as large, in r²SCAN at the lower cutoff and with no new search. Some bare vacancies then gave their electrons to the band, and fell by 0.4 to 1.5 eV (30% of r²SCAN's gap or more), so the small cell can hold forms that a film wouldn't. They were all three neutral ones whose filled level lay within 0.3 eV of the conduction edge, three of 13 from there to 0.7, and seven of nine at +1 within 0.6, but none of 13 deeper forms. With electrons kept at the defect, 39 levels moved by 0.05 eV (root mean square; 4% of that gap), and 81 formation energies by 0.06, but 20 others, in which more than five atoms move over 0.5 Å, by 0.18 (15%). Where the ionised vacancy barely stays at its site, how far it settles depends on the search. ", "lab_check": "Nothing that this method gives for defects in this film has been checked against measurements. Against six measured amorphous oxides with Sn or Mg, HSE06's gaps were on average 31% too narrow, and HISS's and DD-PBE0's 12 and 15% off (root mean squares). What follows is of the same method in oxides of In, Ga and Zn alone. We found no measured thermodynamic level or formation energy of this defect in an amorphous film, so those and their trends with composition are unchecked. In crystalline ZnO, each method makes the vacancy deep, with no stable +1 charge, as is observed. Its filled level's depth there was 32% (1.0 eV) less than its absorption peak's energy in HSE06, which misses our bar of 0.8 eV, and 9 to 11% less in DD-PBE0 and HISS. With no bar set, 53 neutral vacancies' filled levels in amorphous InGaZnO₄ were compared with the mean optical depths of states in two sorts of transistor, which were put down to vacancies only by comparison with DFT. On average HSE06's were 17 and 31% too shallow, DD-PBE0's 36 and 13% too deep, and HISS's within 15%. HSE06's gap of amorphous InGaZnO₄ is 21% under measured ones, and DD-PBE0's and HISS's are 8 to 9% over.", "cell": {"atoms": "In20 Sn20 Zn20 O90", "side_Å": 12.4, "film's_density_g/cm³": 6.49}, "site": "cell 2, site 104 (In2Sn), an O that was chosen at random, apart from its cell's others", "that_O_in_the_perfect_film": {"its_metals_(and_how_many_O_each_has)": "In at 2.05 Å (5 O), Sn at 2.08 Å (6 O), In at 2.14 Å (6 O)", "Bader_charge_e": -1.3, "electron's_potential_energy_over_the_mean_at_O_eV": 0.31, "atoms_within_3.5_Å_xyz": "O 0.00 0.00 0.00; In -0.06 1.91 0.74; Sn 1.59 -0.61 -1.20; In -1.69 -1.25 0.43; O 1.14 -2.39 -0.19; O 0.20 -0.81 -2.68; O -2.63 -0.35 -1.23; O 2.93 -0.37 0.27; O -0.80 -1.67 2.33; O 1.90 1.96 1.40; O -1.10 2.77 -0.87; In 1.32 -2.07 1.93; O 2.36 1.33 -1.75; O -1.19 2.02 2.42; O -1.41 -2.85 -1.36"}, "cell's_gap_eV": {"r²SCAN": 0.85, "HSE06": 1.93, "DD-PBE0": 2.68, "HISS": 2.82, "HSE06, relaxed": 2.02}, "calculated_static_permittivity_in_the_correction": 15.0, "charges": [{"charge": "+2", "starting_structures": "29, of which 4 went to another place or bonding", "has_settled_at_another_O_site": {"its_metals_(and_how_many_O_each_has)": "In at 2.03 Å (5 O), Zn at 2.03 Å (5 O), Sn at 2.03 Å (6 O)", "Bader_charge_e": -1.26, "electron's_potential_energy_over_the_mean_at_O_eV": 0.7}, "from_the_chosen_site_Å": 3.68, "film's_change": {"furthest_move": "O by 3.76 Å", "move_over_0.5_Å": "8 O, 2 In and 2 Zn", "bonds_broken": "7 In–O, 1 Sn–O and 3 Zn–O", "bonds_made": "8 In–O, 3 Sn–O and 2 Zn–O"}, "atoms_within_3.5_Å_xyz": "O -0.40 -1.52 0.74; O -0.98 1.42 0.90; Zn 0.67 2.11 0.21; Sn -0.71 -0.11 2.13; In -0.39 -1.75 -1.36; O 2.41 1.35 0.35; O 1.35 -0.50 2.42; O 0.98 0.01 -2.73; O -2.51 -1.14 -0.95; O 0.02 2.51 -1.69; Sn 3.03 -0.40 1.09; O 2.90 -1.22 -0.86; In 0.82 -2.79 1.87", "formation_energy_eV": {"r²SCAN": 1.16, "HSE06": 1.34, "DD-PBE0": 2.0, "HISS": 2.36, "HSE06, relaxed": 1.42}, "of_which_the_images'_correction_in_r²SCAN_eV": 0.42, "formation_energy_at_the_chosen_site,_before_it_settles_eV": {"r²SCAN": 2.3, "HSE06": 2.35, "DD-PBE0": 3.01, "HISS": 3.31, "HSE06, relaxed": 2.43}}, {"charge": "+1", "starting_structures": "2, of which 1 gave electrons to the conduction band", "trapped_electrons": {"of_the_highest_filled_level": "In with 3 O has 31% (and gains 0.55 e)"}, "film's_change": {"furthest_move": "O by 1.02 Å", "move_over_0.5_Å": "1 O and 2 In", "bonds_broken": "2 In–O", "bonds_made": "1 In–O, 1 Sn–O and 1 Zn–O"}, "trapped_electrons'_Kohn–Sham_level_eV": {"r²SCAN": -0.87, "HSE06": -1.45, "DD-PBE0": -2.16, "HISS": -2.1, "HSE06, relaxed": -1.41}, "formation_energy_eV": {"r²SCAN": 3.18, "HSE06": 3.22, "DD-PBE0": 3.57, "HISS": 4.03, "HSE06, relaxed": 3.27}, "of_which_the_images'_correction_in_r²SCAN_eV": 0.12}, {"charge": "0", "starting_structures": "28, of which 6 gave electrons to the conduction band", "trapped_electrons": {"of_the_highest_filled_level": "In with 3 O has 28% (and gains 0.85 e), In with 5 O has 7% (and gains 0.20 e)", "closest_of_those_metals": "In–In at 2.98 Å, against 3.56 in the perfect film"}, "film's_change": {"furthest_move": "O by 1.03 Å", "move_over_0.5_Å": "1 O and 2 In", "bonds_broken": "2 In–O", "bonds_made": "1 In–O, 1 Sn–O and 1 Zn–O"}, "atoms_within_3.5_Å_xyz": "In -0.10 1.23 0.78; In -1.71 -1.25 0.42; Sn 1.71 -0.64 -1.29; O 0.91 -2.21 -0.11; O 0.12 -0.58 -2.46; O -2.60 -0.17 -1.21; O 2.90 -0.31 0.26; O 1.73 2.05 1.30; O -0.85 2.81 -0.57; O -0.87 -1.72 2.33; In 1.24 -2.22 2.10; O 2.43 1.29 -1.83; O -1.48 -2.75 -1.36; O -1.10 2.12 2.43", "trapped_electrons'_Kohn–Sham_level_eV": {"r²SCAN": -0.49, "HSE06": -0.99, "DD-PBE0": -1.68, "HISS": -1.48, "HSE06, relaxed": -1.06}, "formation_energy_eV": {"r²SCAN": 2.91, "HSE06": 2.73, "DD-PBE0": 2.75, "HISS": 3.2, "HSE06, relaxed": 2.74}}], "level_(+2/0)_from_the_conduction_edge_eV": {"r²SCAN": 0.87, "HSE06": 0.7, "DD-PBE0": 0.37, "HISS": 0.42, "HSE06, relaxed": 0.66}, "stable_charge_at_the_conduction_edge,_before_any_hop": {"r²SCAN": "+2", "HSE06": "+2", "DD-PBE0": "+2", "HISS": "+2", "HSE06, relaxed": "+2"}, "those_methods_agree_on_it": true, "levels_with_every_charge_at_the_chosen_site_eV": {"(+2/0)": {"r²SCAN": 0.3, "HSE06": 0.19, "DD-PBE0": -0.13, "HISS": -0.05, "HSE06, relaxed": 0.15}, "(+2/+1)": {"r²SCAN": 0.88, "HSE06": 0.88, "DD-PBE0": 0.56, "HISS": 0.72, "HSE06, relaxed": 0.84}, "(+1/0)": {"r²SCAN": -0.27, "HSE06": -0.5, "DD-PBE0": -0.82, "HISS": -0.83, "HSE06, relaxed": -0.54}}, "correlation_energy_U_there,_the_second_electron's_level_less_the_first's_eV": {"r²SCAN": -1.15, "HSE06": -1.37, "DD-PBE0": -1.38, "HISS": -1.56, "HSE06, relaxed": -1.37}, "repeats": [{"method": "Exact exchange with RPA correlation in our DFT code, on r²SCAN's orbitals, with a screening cutoff of 200 eV and at the same k-point and structures. The program warns of so coarse a mesh, but in one InGaZnO₄ cell a 2×2×2 one moved a level and two barriers by under 0.01 eV (about 1% of a barrier). The gap and the edge are G₀W₀'s, on r²SCAN, with a 2×2×2 mesh and a screening cutoff of 100 eV, and the images' correction is r²SCAN's.", "cell's_gap_eV": 2.31, "level_(+2/0)_from_the_conduction_edge_eV": 0.39}], "note_on_the_runs": "A run of rough relaxations has up to four, with the time of all and the steps of the longest.", "run_times": ["rough r²SCAN relaxations of a search, in our DFT code, 41 runs (149 to 150 atoms): 58 to 1,692 s each on 4 vCPUs (AMD EPYC, Intel Xeon).", "relaxations with a learned potential, and not DFT, 2 runs (149 atoms): 6 s each on one shared H100.", "r²SCAN relaxation and single point, in our DFT code, 7 runs (149 to 150 atoms): 150 to 379 s each on 8 vCPUs (AMD EPYC, Intel Xeon).", "single points in HSE06, DD-PBE0, HISS, with the search for lower states, in our DFT code, 2 runs (149 atoms): 626 to 902 s each on 16 vCPUs (AMD EPYC).", "HSE06 relaxation and single point, in our DFT code, 3 runs (149 to 150 atoms): 22 to 62 s each on one H100.", "HSE06 relaxation and single point, in our DFT code, 2 runs (149 atoms): 551 to 705 s each on 16 vCPUs (AMD EPYC, Intel Xeon).", "single points in HSE06, DD-PBE0, HISS, with the search for lower states, in our DFT code, 3 runs (149 to 150 atoms): 36 to 113 s each on one H100.", "the molecule O₂ in each method, in our DFT code (2 atoms): 66 s on one H200.", "r²SCAN force constants by finite differences, in our DFT code (150 atoms): 343 s on 8 vCPUs (Intel Xeon).", "single point with r²SCAN, then GW, in our DFT code (150 atoms): 37 s on one H100.", "single point with r²SCAN, then the RPA, in our DFT code, 2 runs (149 atoms): 71 to 80 s each on one H100.", "single points in r²SCAN, HSE06, DD-PBE0, HISS, with the search for lower states, in our DFT code (150 atoms): 1,721 s on 32 vCPUs (AMD EPYC).", "single points in HSE06, with the search for lower states, in our DFT code (150 atoms): 830 s on 32 vCPUs (AMD EPYC)."]}